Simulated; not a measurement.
{"formula": "Ba3NbO6", "space_group": "P1", "property": "magnetocrystalline anisotropy and orbital moments", "method": {"name": "r²SCAN with spin–orbit coupling, by second variation with a local stand-in for r²SCAN's exchange–correlation kernel in the spins' response", "program": "dft", "known_error": "Our tests hardly cover such a crystal, and so don't give its error."}, "notes": ["These values belong to the calculated collinear order, which may well not be the real one, and another order would have others.", "The finest k-mesh has 1,620 points, with 103 empty bands and a smearing of 0.05 eV.", "The anisotropy is for 0 K, and includes the dipolar energy.", "An element's sites are numbered as they come in the structure.", "The remaining notes are on the crystal's structure and ground state.", "Where the moments lie on non-metals, the gap in r²SCAN can be far narrower than a hybrid functional's.", "r²SCAN can choose the wrong magnetic order, or give one to a crystal that really has none."], "caution": "Some of these results are doubtful; see the notes after them.", "values": {"anisotropy_constant_MJ_per_m3": 0.0036, "anisotropy_energy_meV_per_magnetic_atom": 0.002, "easy_axis": "[0.48 −0.84 1]", "hard_axis": "[1 −0.53 −0.68]", "direction_is_clear_of_the_known_error": false, "spin_magnetisation_T": 0.07}, "structure": {"cell": {"a": 6.105, "b": 6.125, "c": 6.422, "alpha": 61.35, "beta": 61.5, "gamma": 61.22}, "sites": [["Ba", "1a", 0, 0, 0], ["Ba", "1a", 0.2155, 0.2688, 0.2811], ["Ba", "1a", 0.4578, 0.5027, 0.5597], ["Nb", "1a", 0.7297, 0.7628, 0.754], ["O", "1a", 0.4335, 0.9141, 0.6162], ["O", "1a", 0.4518, 0.6162, 0.1041], ["O", "1a", 0.5121, 0.0171, 0.9593], ["O", "1a", 0.8624, 0.4571, 0.6536], ["O", "1a", 0.9048, -0.0029, 0.4729], ["O", "1a", 0.9976, 0.594, 0.9234]], "relaxed_in": "r²SCAN", "starting_structure": "a calculated one from the Alexandria database"}, "ground_state": {"method": "r²SCAN", "program": "dft", "energy_above_hull_meV_per_atom": 93, "magnetic_order": "ferromagnetic", "kind_of_order_is_decided_in_this_method": false}, "notes_on_the_results": {"notes": ["These values may be far off, even in sign, since it is an insulator in which O's moment isn't that of a d shell.", "Spin–orbit coupling is added to the collinear state by second variation. In r²SCAN the spin moments within atomic spheres are O2 0.53, O3 0.40 μB. Without spin–orbit coupling, and on a rough k-mesh, the gap is about 1.1 eV.", "The easiest direction comes out as [0.48 −0.84 1]. Spins along [0.63 1 −0.28] cost 0.0020 meV per magnetic atom more, and along [1 −0.53 −0.68], the hardest, 0.0046. The barrier between the first two is K = 0.0036 MJ/m³, to within about 0.0027 from the k-points and their smearing. K is too near its error, so which direction is easier isn't settled.", "In meV per magnetic atom, the energy along [0.63 1 −0.28] less that along [0.48 −0.84 1] is made of +0.0034 from spin–orbit coupling in second variation and −0.0014 from the dipolar fields of every atom's moment, an anion's too (without a sample's shape). Half the change in each element's spin–orbit energy is Ba +0.0039, Nb −0.0006, O −0.0002. That splits what two elements cause together equally between them, and would add up to the first part if second order were exact.", "Orbital moments within atomic spheres are all under 0.002 μB.", "The anisotropy field 2|K|/M would be 0.138 T and the hardness 1.02, but no field, magnetic hardness or energy product is given as a value, since K's sign isn't settled.", "The DFT code's own check of how the spins respond is poor here, so second variation may be far off a self-consistent result.", "The remaining notes are on the crystal's structure and ground state.", "The magnetic order is undecided, since the lowest states are too close to rank with confidence.", "The gap depends on the order: in r²SCAN and on the same k-points, another state, with opposed spins and no net moment, has a gap that is 0.05 eV wider."]}, "run_times": {"this_property": ["r²SCAN single point with force-theorem magnetic anisotropy, 3 runs (10 atoms, 60 k-points, spin-polarised): from 27 s to 4.3 min (1,620-point k-mesh for the non-self-consistent bands) on 16 vCPUs (AMD EPYC), summing to 6.8 min.", "pymatgen, Ewald sums of magnetic dipoles: 1 s on 4 vCPUs (AMD EPYC).", "Together these used 1.8 vCPU-hours."]}}